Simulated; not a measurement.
{"formula": "MgScO(BO3)", "space_group": "Pnma", "property": "electronic permittivity and Born charges", "method": {"name": "HSE06 perturbation theory, with the ions held, on the structure from r²SCAN", "program": "dft", "known_error": "In our tests of HSE06 on 19 crystals without moments, the electronic permittivity was typically 2% from the measured one, and at worst 35% too low."}, "notes": ["The indices and the reflectance, at normal incidence, hold well below the gap and above the vibrations, and the polarisability is by Clausius and Mossotti's relation. A single permittivity is a mean over directions, and the single index and the reflectance follow from the mean electronic permittivity. The principal indices are listed lowest first, and the birefringence is their spread.", "Tensors have x along a and y in the plane of a and b, and a Born tensor is that of the atom at its site's listed position, with a row for each direction of the field. An element's sites are numbered in the structure's order.", "The structure's stability wasn't tested in HSE06.", "The remaining notes are on the crystal's structure and ground state.", "The gap in r²SCAN is typically 20 to 30% too narrow, by our tests."], "caution": "The crystal's structure or ground state is in some doubt; see the notes after the results.", "structure": {"cell": {"a": 9.483, "b": 3.23, "c": 9.336}, "sites": [["Mg", "4c", 0.0961, 0.25, 0.1889], ["Sc", "4c", 0.112, 0.25, 0.5887], ["B", "4c", 0.1785, 0.25, 0.8759], ["O", "4c", 0.0139, 0.25, 0.3878], ["O", "4c", 0.0367, 0.25, 0.8502], ["O", "4c", 0.234, 0.25, 0.0129], ["O", "4c", 0.2655, 0.25, 0.756]], "relaxed_in": "r²SCAN", "starting_structure": "a calculated one from the Open Quantum Materials Database"}, "values": {"electronic_permittivity": 3.13, "refractive_index": 1.77, "principal_refractive_indices": [1.762, 1.764, 1.785], "birefringence": 0.023, "reflectance_below_the_gap": 0.077, "electronic_polarisability_Å3_per_formula_unit": 7.09, "electronic_permittivity_tensor": [[3.1, 0, 0], [0, 3.11, 0], [0, 0, 3.19]], "born_charges_e": [{"site": "Mg", "mean": 2.19, "tensor": [[2.35, 0, -0.1], [0, 2.11, 0], [-0.29, 0, 2.12]]}, {"site": "Sc", "mean": 3.51, "tensor": [[3.2, 0, 0.49], [0, 4.0, 0], [0.25, 0, 3.35]]}, {"site": "B", "mean": 2.07, "tensor": [[2.56, 0, 0.62], [0, 0.69, 0], [0.25, 0, 2.95]]}, {"site": "O1", "mean": -2.2, "tensor": [[-1.92, 0, -0.28], [0, -2.7, 0], [-0.13, 0, -1.97]]}, {"site": "O2", "mean": -1.8, "tensor": [[-2.39, 0, -0.28], [0, -1.29, 0], [-0.14, 0, -1.72]]}, {"site": "O3", "mean": -1.94, "tensor": [[-1.86, 0, -0.69], [0, -1.56, 0], [-0.55, 0, -2.41]]}, {"site": "O4", "mean": -1.84, "tensor": [[-1.94, 0, -0.02], [0, -1.25, 0], [0.08, 0, -2.32]]}]}, "ground_state": {"method": "r²SCAN", "program": "dft", "energy_above_hull_meV_per_atom": 0, "magnetic_order": "none"}, "notes_on_the_results": {"notes": ["The remaining notes are on the crystal's structure and ground state.", "Learned potentials relaxed some other structures of this formula and put them higher, and DFT didn't calculate them, so one may still be lower."]}, "run_times": {"this_property": ["HSE06 single point (28 atoms, 12 k-points): 19 s on 16 vCPUs (AMD EPYC).", "HSE06 DFPT permittivity and Born charges with their ground state (28 atoms, 12 k-points, further k-points of its own for the field's response): 61 s on 16 vCPUs (AMD EPYC).", "Together these used 21 vCPU-minutes."]}}